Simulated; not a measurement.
{"formula": "Na5PaS5", "space_group": "C2/m", "property": "orbital make-up of the electronic states", "method": {"name": "r²SCAN, with Löwdin's projections of the states", "program": "our DFT code", "known_error": "In our tests on 61 crystals, our DFT code and VASP agreed within 0.05 eV on a centre and 1 point on a share nine times in ten, but another choice of orbitals often changes a share by 10 to 60% of itself, and typically moves a centre by 0.1 eV, or by 0.3 for an early metal's d and 0.7 for a metal's p."}, "notes": ["Our DFT code projects the states on free atoms' orbitals, made orthogonal by Löwdin's method, and our own script averages over energy, so counts and shares are approximate.", "A shell's centre is the mean energy of the middle 80% of its filled states, over all its element's atoms, and its marks are the means around their 10% and 90% points. Its count includes its share of the bonds, so a formally empty shell has one too.", "Energies are from the valence-band top, and states are counted down to −12 eV, or −17 for Pa 6d and S 3p. A shell may have gaps between its marks, so its centre is a mean and needn't be a level. Weight in a distant band can pull a mark far out, and the centre too.", "In reality the 5f states of Pa are much changed by spin–orbit coupling and by correlation, which are left out, so their figures are only a rough guide.", "The shares of the highest filled and the lowest empty state are means over any states that are degenerate with them. Those within 0.3 eV can differ, since a flatter band nearby can outweigh that state.", "The rest of the states lies in shells that aren't named, such as most elements' outer s, or in no orbital, as between the atoms. Most metals' empty p shells aren't projected on, so their neighbours' counts and shares take in part of that weight.", "The d shell of Pa is wide enough to take in part of the neighbours' states, so its weight in the filled states can be too high.", "The remaining notes are on the crystal's structure and ground state.", "Few compounds of Pa have been made, so a missing competing phase is likelier than usual.", "The gap in r²SCAN is typically 20 to 30% too narrow, by our tests.", "With spin–orbit coupling a gap in r²SCAN is usually too narrow, so it needn't be nearer the real one than the gap without."], "values": {"filled_shells": {"Pa 6d": {"electrons_per_atom": 2.8, "centre_eV": null, "lower_mark_eV": null, "upper_mark_eV": -1.4}, "Pa 5f": {"electrons_per_atom": 1.7, "centre_eV": -0.89, "lower_mark_eV": -2.6, "upper_mark_eV": -0.4}, "S 3p": {"electrons_per_atom": 4.9, "centre_eV": -1.26, "lower_mark_eV": -2.4, "upper_mark_eV": -0.3}}, "shares_within_0.3_eV_of_the_valence_band_top_percent": {"S 3p": 96, "Pa 5f": 2, "the rest": 2}, "shares_within_0.3_eV_of_the_conduction_band_bottom_percent": {"Pa 5f": 95, "S 3p": 3, "Pa 6d": 1, "the rest": 2}, "shares_of_the_highest_filled_state_percent": {"S 3p": 97, "Pa 5f": 1, "the rest": 1}, "shares_of_the_lowest_empty_state_percent": {"Pa 5f": 98, "the rest": 2}}, "structure": {"cell": {"a": 13.175, "b": 5.488, "c": 7.899, "beta": 108.44}, "sites": [["Na", "2a", 0, 0, 0], ["Na", "4i", 0.3051, 0, 0.1728], ["Na", "4i", 0.3171, 0, 0.6406], ["Pa", "2c", 0, 0, 0.5], ["S", "2d", 0, 0.5, 0.5], ["S", "4i", 0.1429, 0, 0.3317], ["S", "4i", 0.1531, 0, 0.812]], "relaxed_in": "r²SCAN", "starting_structure": "a calculated one from the Open Quantum Materials Database"}, "ground_state": {"method": "r²SCAN", "program": "our DFT code", "energy_above_hull_meV_per_atom": 11, "magnetic_order": "none"}, "notes_on_the_results": {"notes": ["Part of Pa 6d lies far down, among the s bands, which pull its lower mark down to −11.2 eV, and can pull its centre too, which comes out at −3.70 eV, so neither is given as a value."]}, "run_times": {"this_property": ["Our DFT code, r²SCAN single point with density of states (11 atoms, 100 k-points, 968-point k-mesh for the density of states): 26 s on 16 vCPUs (Intel Xeon)."]}}